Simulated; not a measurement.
{"formula": "Y3Ru2Ga", "space_group": "P4/mmm", "property": "Bader charges", "method": {"name": "r²SCAN, with Bader's analysis of the density", "program": "our DFT code", "known_error": "In our tests on over 100 crystals, our DFT code's and VASP's mean charges of an element differed by 0.01 e in the median, and by about 0.3 e at most, in perchlorates, where our DFT code's match a calculation with all the electrons."}, "notes": ["A Bader charge is not an oxidation state: in a salt it's usually smaller, and in an alloy it also counts how the atoms share the space.", "Our own script averages the atoms' charges, and gives any maximum of the density on a bond between two like atoms of a non-metal or metalloid to those atoms.", "Electrons between the atoms, as in an electride, count as an atom's unless the density has a maximum there."], "structure": {"cell": {"a": 3.461, "c": 10.36}, "sites": [["Y", "1a", 0, 0, 0], ["Y", "2g", 0, 0, 0.3187], ["Ru", "2h", 0.5, 0.5, 0.1652], ["Ga", "1d", 0.5, 0.5, 0.5]], "relaxed_in": "r²SCAN", "starting_structure": "a calculated one from the Alexandria database"}, "values": {"mean_charges_e": {"Y": 1.52, "Ru": -1.67, "Ga": -1.2}, "mean_basin_volumes_Å3": {"Y": 15.1, "Ru": 26.1, "Ga": 26.4}}, "ground_state": {"method": "r²SCAN", "program": "our DFT code", "energy_above_hull_meV_per_atom": 36, "magnetic_order": "none"}, "run_times": {"this_property": ["Our DFT code, r²SCAN single point with Bader charges (6 atoms, 726 k-points): 14 s on 4 vCPUs (AMD EPYC)."]}}